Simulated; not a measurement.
{"formula": "Sc2WO6", "space_group": "P4_2/mnm", "property": "point defect", "of": {"defect": "interstitial Sc"}, "method": {"name": "DD-RSH-CAM supercell at one k-point, with the atoms held where r²SCAN left them after a search in PBEsol, and corrected for its size", "program": "VASP 6.6.1, with our DFT code for the band gap and the permittivities, and pydefect 0.10.1 for the correction"}, "notes": ["Charges from +3 to +1 were calculated, in a supercell of 72 atoms whose images lie 9.5 Å apart. There, at one mean-value k-point, away from Γ, VASP relaxed eight defect structures with PBEsol, and then, with r²SCAN, the best at each charge that the defect held. A relaxation stops, often at its first step in the second functional, once it is predicted to gain under 4 meV more in the first or 8 meV in the second, and that gain is counted. One that runs out of steps may have up to 50 meV left. The size correction (after Kumagai and Oba) uses a static permittivity of 34.", "Where Sc has a partly filled d or f shell, its levels are less sure, since its structures and spins come from semilocal functionals, and a hybrid too can misplace such a shell.", "Each charge's spin was chosen at a k-point that splits degenerate levels, and in PBEsol unless another came close there, so a higher one may be the true one. Only its likeliest places were calculated, so a lower one may have been missed. Only the nearest neighbours are listed, so longer bonds may be left out.", "The remaining notes are on the crystal's structure and ground state.", "The gap in r²SCAN is typically 20 to 30% too narrow, by our tests.", "With spin–orbit coupling a gap in r²SCAN is usually too narrow, so it needn't be nearer the real one than the gap without."], "caution": "Some of these results are doubtful; see the notes after them.", "structure": {"cell": {"a": 4.755, "c": 9.333}, "sites": [["Sc", "4e", 0, 0, 0.3336], ["W", "2a", 0, 0, 0], ["O", "4f", 0.2875, 0.2875, 0], ["O", "8j", 0.3102, 0.3102, 0.347]], "relaxed_in": "r²SCAN", "starting_structure": "a calculated one from the Alexandria database"}, "values": {"host_band_gap_eV": 4.87, "stable_charges": [3, 2, 1, 0], "further_charges_may_be_stable": true, "transition_levels": [{"charges": "+3/+2", "above_valence_band_eV": 3.45, "below_conduction_band_eV": 1.42}, {"charges": "+2/+1", "above_valence_band_eV": 4.07, "below_conduction_band_eV": 0.8}, {"charges": "+1/0", "above_valence_band_eV": null, "below_conduction_band_eV": null}]}, "ground_state": {"method": "r²SCAN", "program": "our DFT code", "energy_above_hull_meV_per_atom": 9, "magnetic_order": "none"}, "notes_on_the_results": {"notes": ["VASP then ran DD-RSH-CAM on four of the defect's structures and on the perfect cell, with the atoms held. Those are the states that were stable in r²SCAN or might become so, with any other spin that lay lowest in PBEsol but that neither of the two could hold, and the hybrid hasn't tested any other charge. The valence-band top is the perfect cell's highest level, moved by r²SCAN's step from its k-point to the true top, and the gap of 4.9 eV is DD-RSH-CAM's by our DFT code. These values leave out spin–orbit coupling, which narrows the ground state's gap by 0.10 eV. DD-RSH-CAM's share of exact exchange falls from 100% at short range to 20% at long range, which is the inverse of the crystal's electronic permittivity, and is half way between at 0.3 Å. Where a band edge is made of d levels whose shell isn't full, DD-RSH-CAM's gap can be far too wide: by 1 to 3 eV in the monoxides from MnO to NiO (Liu et al., 2020, J. Phys.: Condens. Matter 32, 015502). In our tests it is 0.7 eV too wide in TiO₂, whose shell is empty, and in LiCoO₂, whose cobalt has no moment, it is 6.5 eV where HSE06 gives 4.2.", "As the Fermi level rises through the gap, the defect's charge goes from +3 to +2, then +1, then 0. (+3/+2) lies 3.45 eV above the valence-band top and 1.42 eV below the conduction-band bottom. (+2/+1) lies 4.07 eV above the valence-band top and 0.80 eV below the conduction-band bottom. (+1/0) isn't settled: at a charge of 0, its electron might trap itself in so polar a crystal, and no distortion that would trap it was calculated. It isn't known whether the defect can turn negative.", "Counting from the valence-band top, the study from r²SCAN's energies, in HSE06's gap of 3.9 eV, has (+3/+2) at 2.95 eV; (+2/+1) unsettled at 3.43 eV; (+1/0) not settled. That puts (+3/+2) 0.98 eV below HSE06's conduction-band bottom. That study's energy at a charge of +2 isn't plain r²SCAN's, whose self-interaction tends to spread a carrier. The trapped electron's energy is taken from its orbital, as calculated in the same structure without that carrier.", "At a charge of +3, it has 6 O at 1.99 to 2.12 Å. At a charge of +2, with one unpaired electron and 78% of the atoms' spin on one W, it has 6 O at 1.99 to 2.21 Å. At a charge of +1, it has 6 O at 2.01 to 2.14 Å.", "With self-interaction taken out, the study in r²SCAN traps an electron 0.98 eV from the conduction-band bottom, at a charge of +2. Methods can differ by half an eV or more on such a carrier, even on one structure.", "The remaining notes are on the crystal's structure and ground state.", "The crystal lies 9 meV per atom above another structure of this formula, one built by analogy with a form of Sc₂TeO₆, in space group P321."], "on_the_method": {"known_error": "This sort of defect wasn't checked systematically, but donors' levels deeper than 0.1 eV were 0.4 eV from measured ones on average, and anion vacancies' 0.2 eV."}}, "run_times": {"this_property": ["Our DFT code, r²SCAN DFPT permittivity and Born charges with their ground state (18 atoms, 64 k-points, further k-points of its own for the field's response): 13 s on 16 vCPUs (AMD EPYC).", "Our DFT code, RPA@r²SCAN dielectric matrix at one q-point with its ground state (18 atoms, 4 k-points, 880 empty bands, 150 eV screening cutoff): 21 s on 16 vCPUs (AMD EPYC).", "Our DFT code, DD-RSH-CAM single point (18 atoms, 75 k-points): 41 s on 16 vCPUs (AMD EPYC).", "Our DFT code, DD-RSH-CAM's screened stand-in single point with band energies (18 atoms, 75 k-points, bands at 3 k-points): 92 s on 16 vCPUs (AMD EPYC).", "Our DFT code, r²SCAN single point (18 atoms, 75 k-points): 6 s on 4 vCPUs (AMD EPYC).", "Our DFT code, HSE06 single point with band energies (18 atoms, 75 k-points, bands at 3 k-points): 92 s on 16 vCPUs (AMD EPYC).", "Our DFT code, r²SCAN single point with band energies (18 atoms, 108 k-points, bands at 4 k-points): 9 s on 4 vCPUs (AMD EPYC).", "Our DFT code, r²SCAN DFPT Γ-point phonons, permittivity and Born charges with their ground state (18 atoms, 64 k-points, further k-points of its own for the field's response): 36 s on 16 vCPUs (AMD EPYC).", "pydefect, finite-size charge corrections, 23 runs: 2 to 6 s each on 4 vCPUs, summing to 73 s.", "Its runs, timed or not, include those on the perfect crystal, and the semilocal search for the defect's structures."]}}